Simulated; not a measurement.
{"formula": "Al4CON2", "space_group": "I-42m", "property": "band gap under pressure", "method": {"name": "r²SCAN, from cells of slightly less and more volume with the shape and atoms relaxed, at 0 K", "program": "dft", "known_error": "In our tests of r²SCAN on nine mostly stiff crystals without moments, the gap's dE/d ln V was on average 1.0 eV from the measured one and its dE/dP 7 meV per GPa, though a soft crystal's error per GPa can be many times that."}, "notes": ["The remaining notes are on the crystal's structure and ground state.", "The gap in r²SCAN is typically 20 to 30% too narrow, by our tests."], "caution": "Some of these results are doubtful; see the notes after them.", "structure": {"cell": {"a": 4.391, "c": 8.96}, "sites": [["Al", "8i", 0.2441, 0.2441, 0.1277], ["C", "2a", 0, 0, 0], ["O", "2b", 0, 0, 0.5], ["N", "4d", 0, 0.5, 0.25]], "relaxed_in": "r²SCAN", "starting_structure": "a calculated one from the Alexandria database"}, "values": {"gap_slope_with_pressure_meV_per_GPa": 0.4, "gap_slope_with_log_volume_eV": -0.07, "least_direct_gap_slope_with_log_volume_eV": -0.26, "hydrostatic_bulk_modulus_GPa": 188}, "ground_state": {"method": "r²SCAN", "program": "dft", "energy_above_hull_meV_per_atom": 72, "band_gap_eV": 2.48, "magnetic_order": "none"}, "notes_on_the_results": {"notes": ["With 2% less and more volume (steps of 0.02 in ln V), and the shape and atoms relaxed, the pressure changes by +3.89 and −3.61 GPa, which is a bulk modulus of 188 GPa. Each 1% of volume changes a by 0.35% and c by 0.29%.", "The r²SCAN gap changes by +1 meV when squeezed and by −2 meV when stretched, so dE/d ln V is −0.07 eV and dE/dP is 0.4 meV per GPa.", "The least direct gap changes by +5 meV when squeezed and by −5 meV when stretched, so its dE/d ln V is −0.26 eV and its dE/dP is 1.4 meV per GPa.", "A slope of under 1 eV in the volume is within the method's error, so even its sign is unsure."]}, "run_times": {"this_property": ["r²SCAN relaxation in a fixed cell, 5 runs (8 atoms, 432 k-points): from 11 s (1 step) to 18 s (3 steps) on 4 vCPUs (AMD EPYC), summing to 72 s.", "r²SCAN single point with band energies, 3 runs (8 atoms, bands at 39 k-points): from 7 s (5×5×5 k-mesh) to 8 s (128 k-points) on 4 vCPUs (AMD EPYC), summing to 23 s.", "Together these used 6.3 vCPU-minutes."]}}